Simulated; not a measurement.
{"formula": "HfSnS3", "space_group": "Pnma", "property": "phonon spectrum", "method": {"name": "harmonic phonons by finite displacements in r²SCAN+rVV10", "program": "The DFT code for the forces and phonopy 4.13 for the interpolation, with our own scripts for the force constants and sums", "known_error": "In our tests of r²SCAN on insulators without moments, the highest optical frequency at Γ, without any longitudinal shift, was typically 1.3% from the measured one (91 crystals) and the entropy at 298 K 1.2% (62), with nine in ten within about 6 and 4%, but one soft polar mode was 30% too low."}, "notes": ["The force constants are from frozen waves at 8 distinct wavevectors, on a superlattice that is at least 7 Å across.", "The LO–TO splitting is from Born charges and ε∞ found by perturbation theory with r²SCAN.", "The sums over the modes are given whether or not the crystal survives to each temperature, and leave out anharmonicity and thermal expansion.", "An instability between the calculated wavevectors could be missed, as could a weak one to a uniform strain.", "The Debye temperature is that of a Debye spectrum with the same mean frequency, and can lie far from the usual one, which rests on the sound waves.", "The dispersion's lines are in the reciprocal axes of the conventional cell, and run from Γ up to the wave that doubles the primitive cell. A point with * is interpolated, which is least sure for the lowest branches, and can make a real mode imaginary. At ζ = 0 the longitudinal modes have their shift for that direction. On a superlattice under 10 Å across, a low mode with * can be off by half or more, as one was in our test of HfVGe.", "Wavevectors q are in the reciprocal axes of the conventional cell.", "The values leave out spin–orbit coupling.", "The remaining notes are on the crystal's structure and ground state.", "The gap in r²SCAN+rVV10 is typically 20 to 30% too narrow, by our tests."], "caution": "Some of these results are doubtful; see the notes after them.", "values": {"has_imaginary_modes": false, "highest_frequency_cm-1": 338, "optical_frequencies_at_gamma_cm-1": [29, 32, 40, 45, 50, 52, 53, 53, 56, 57, 60, 65, 65, 69, 69, 70, 85, 109, 114, 133, 134, 168, 169, 190, 193, 200, 201, 205, 216, 227, 227, 229, 230, 236, 240, 249, 250, 257, 257, 258, 262, 263, 272, 275, 281, 286, 288, 293, 296, 305, 306, 315, 316, 333, 334, 336, 336], "frequencies_at_zone_boundary_cm-1": {"q = (0, 0, 1/2)": [20, 20, 22, 22, 31, 31, 45, 45, 52, 52, 58, 58, 61, 61, 65, 65, 69, 69, 79, 79, 114, 114, 133, 133, 169, 169, 196, 196, 200, 200, 214, 214, 227, 227, 229, 229, 244, 244, 249, 249, 257, 257, 260, 260, 267, 267, 279, 279, 289, 289, 300, 300, 311, 311, 318, 318, 333, 333, 336, 336], "q = (1/2, 0, 1/2)": [29, 29, 32, 32, 34, 34, 47, 47, 47, 47, 58, 58, 59, 59, 65, 65, 69, 69, 77, 77, 111, 111, 132, 132, 172, 172, 196, 196, 197, 197, 203, 203, 227, 227, 229, 229, 250, 250, 253, 253, 254, 254, 257, 257, 279, 279, 281, 281, 293, 293, 294, 294, 310, 310, 317, 317, 332, 332, 338, 338], "q = (1/2, 0, 0)": [30, 30, 34, 34, 34, 34, 47, 47, 47, 47, 56, 56, 58, 58, 65, 65, 69, 69, 77, 77, 113, 113, 131, 131, 172, 172, 196, 196, 199, 199, 202, 202, 227, 227, 229, 229, 246, 246, 253, 253, 254, 254, 261, 261, 278, 278, 284, 284, 290, 290, 295, 295, 312, 312, 316, 316, 332, 332, 338, 338], "q = (0, 1/2, 0)": [48, 48, 51, 51, 60, 60, 63, 63, 77, 77, 78, 78, 87, 87, 89, 89, 101, 101, 106, 106, 143, 143, 146, 146, 190, 190, 191, 191, 220, 220, 235, 235, 243, 243, 247, 247, 253, 253, 255, 255, 265, 265, 270, 270, 276, 276, 282, 282, 285, 285, 291, 291, 298, 298, 303, 303, 333, 333, 336, 336], "q = (0, 1/2, 1/2)": [48, 48, 52, 52, 60, 60, 63, 63, 77, 77, 78, 78, 87, 87, 89, 89, 102, 102, 106, 106, 143, 143, 145, 145, 189, 189, 191, 191, 221, 221, 233, 233, 245, 245, 248, 248, 252, 252, 253, 253, 267, 267, 270, 270, 277, 277, 279, 279, 287, 287, 290, 290, 298, 298, 302, 302, 333, 333, 336, 336], "q = (1/2, 1/2, 0)": [49, 49, 49, 49, 62, 62, 62, 62, 80, 80, 80, 80, 87, 87, 87, 87, 101, 101, 101, 101, 145, 145, 145, 145, 190, 190, 190, 190, 228, 228, 228, 228, 245, 245, 245, 245, 254, 254, 254, 254, 270, 270, 270, 270, 278, 278, 278, 278, 290, 290, 290, 290, 298, 298, 298, 298, 334, 334, 334, 334], "q = (1/2, 1/2, 1/2)": [49, 49, 49, 49, 62, 62, 62, 62, 80, 80, 80, 80, 87, 87, 87, 87, 101, 101, 101, 101, 145, 145, 145, 145, 190, 190, 190, 190, 228, 228, 228, 228, 246, 246, 246, 246, 253, 253, 253, 253, 270, 270, 270, 270, 277, 277, 277, 277, 290, 290, 290, 290, 298, 298, 298, 298, 334, 334, 334, 334]}, "dispersion_cm-1": {"(ζ, 0, 0)": {"ζ = 0": [0, 0, 0, 29, 32, 40, 45, 50, 52, 53, 53, 56, 57, 62, 65, 65, 69, 69, 70, 85, 110, 114, 133, 134, 168, 169, 193, 195, 200, 201, 205, 216, 227, 227, 229, 230, 236, 249, 250, 257, 257, 258, 262, 263, 272, 274, 281, 284, 288, 293, 296, 305, 306, 309, 316, 317, 333, 334, 336, 337], "ζ = 1/4*": [17, 21, 24, 30, 33, 38, 48, 49, 49, 51, 55, 57, 57, 58, 65, 65, 69, 70, 74, 82, 110, 115, 131, 133, 170, 171, 195, 197, 198, 198, 203, 210, 227, 228, 228, 230, 239, 250, 251, 256, 256, 257, 261, 262, 273, 277, 283, 284, 289, 291, 295, 302, 307, 312, 316, 317, 332, 334, 336, 338], "ζ = 1/2": [30, 30, 34, 34, 34, 34, 47, 47, 47, 47, 56, 56, 58, 58, 65, 65, 69, 69, 77, 77, 113, 113, 131, 131, 172, 172, 196, 196, 199, 199, 202, 202, 227, 227, 229, 229, 246, 246, 253, 253, 254, 254, 261, 261, 278, 278, 284, 284, 290, 290, 295, 295, 312, 312, 316, 316, 332, 332, 338, 338]}, "(0, ζ, 0)": {"ζ = 0": [0, 0, 0, 29, 32, 40, 45, 50, 52, 53, 53, 56, 57, 60, 65, 66, 69, 69, 70, 85, 109, 114, 133, 134, 169, 190, 193, 200, 201, 205, 216, 222, 227, 229, 230, 236, 240, 245, 250, 257, 257, 258, 262, 263, 272, 275, 281, 286, 288, 293, 296, 304, 305, 306, 315, 316, 333, 334, 336, 336], "ζ = 1/4*": [26, 29, 36, 42, 45, 47, 53, 55, 60, 62, 63, 67, 89, 90, 93, 93, 96, 96, 115, 117, 122, 129, 130, 130, 182, 187, 198, 203, 222, 226, 230, 235, 238, 238, 241, 243, 255, 255, 260, 260, 261, 261, 263, 264, 270, 272, 273, 282, 283, 293, 294, 296, 301, 301, 308, 314, 322, 323, 323, 324], "ζ = 1/2": [48, 48, 51, 51, 60, 60, 63, 63, 77, 77, 78, 78, 87, 87, 89, 89, 101, 101, 106, 106, 143, 143, 146, 146, 190, 190, 191, 191, 220, 220, 235, 235, 243, 243, 247, 247, 253, 253, 255, 255, 265, 265, 270, 270, 276, 276, 282, 282, 285, 285, 291, 291, 298, 298, 303, 303, 333, 333, 336, 336]}, "(0, 0, ζ)": {"ζ = 0": [0, 0, 0, 29, 33, 40, 45, 50, 52, 53, 56, 57, 60, 65, 65, 65, 69, 69, 70, 85, 109, 117, 133, 134, 168, 169, 190, 200, 201, 205, 209, 216, 227, 227, 229, 230, 240, 249, 249, 250, 257, 257, 258, 262, 263, 272, 275, 286, 288, 289, 294, 305, 306, 315, 316, 319, 333, 334, 336, 336], "ζ = 1/4*": [11, 12, 16, 27, 30, 39, 45, 47, 51, 53, 56, 58, 61, 61, 65, 65, 69, 70, 74, 84, 111, 116, 133, 134, 168, 169, 192, 200, 201, 201, 211, 215, 227, 227, 229, 230, 241, 247, 249, 250, 257, 257, 259, 262, 264, 270, 277, 284, 287, 291, 296, 304, 308, 314, 317, 318, 333, 333, 336, 336], "ζ = 1/2": [20, 20, 22, 22, 31, 31, 45, 45, 52, 52, 58, 58, 61, 61, 65, 65, 69, 69, 79, 79, 114, 114, 133, 133, 169, 169, 196, 196, 200, 200, 214, 214, 227, 227, 229, 229, 244, 244, 249, 249, 257, 257, 260, 260, 267, 267, 279, 279, 289, 289, 300, 300, 311, 311, 318, 318, 333, 333, 336, 336]}}, "density_of_states": {"bin_width_cm-1": 20, "percent_of_modes": [0, 4, 10, 8, 7, 5, 4, 2, 0, 6, 2, 8, 11, 11, 9, 5, 7]}, "mean_frequency_cm-1": 189, "mean_frequency_by_element_cm-1": {"Hf": 109, "Sn": 90, "S": 248}, "debye_temperature_of_the_mean_frequency_K": 362, "widest_gap_cm-1": 22, "branch_groups": [{"branches": 24, "range_cm-1": [0, 146], "kinetic_energy_percent": {"Sn": 44, "Hf": 43, "S": 12}}, {"branches": 36, "range_cm-1": [168, 338], "kinetic_energy_percent": {"S": 92}}], "zero_point_energy_meV_per_atom": 35.1, "vibrational_free_energy_meV_per_atom": {"50 K": 34, "100 K": 30, "200 K": 10, "298 K": -20, "600 K": -153, "1000 K": -389}, "vibrational_entropy_J_per_K_mol_atoms": {"50 K": 5.1, "100 K": 12.4, "200 K": 24.7, "298 K": 33.5, "600 K": 50.1, "1000 K": 62.7}, "isochoric_heat_capacity_J_per_K_mol_atoms": {"50 K": 7.3, "100 K": 14.1, "200 K": 20.8, "298 K": 22.9, "600 K": 24.4, "1000 K": 24.7}, "isochoric_specific_heat_at_298_K_J_per_g_K": 0.291, "mean_on_site_force_constant_N_per_m": {"Hf": 177, "Sn": 86, "S": 125}, "rms_displacement_along_one_axis_at_298_K_Å": {"Hf": 0.099, "Sn": 0.147, "S": 0.106}, "rms_displacement_along_one_axis_at_0_K_Å": {"Hf": 0.035, "Sn": 0.048, "S": 0.051}, "rms_displacement_by_axis_at_298_K_Å": {"Hf": {"a": 0.108, "b": 0.081, "c": 0.104}, "Sn": {"a": 0.136, "b": 0.12, "c": 0.178}, "S": {"a": 0.123, "b": 0.09, "c": 0.103}}}, "structure": {"cell": {"a": 9.232, "b": 3.694, "c": 13.888}, "sites": [["Hf", "4c", 0.1604, 0.25, 0.0498], ["Sn", "4c", 0.0439, 0.25, 0.6712], ["S", "4c", 0.0142, 0.25, 0.8933], ["S", "4c", 0.1723, 0.25, 0.4942], ["S", "4c", 0.2691, 0.25, 0.2158]], "relaxed_in": "r²SCAN+rVV10", "starting_structure": "a measured one from the Crystallography Open Database"}, "ground_state": {"method": "r²SCAN+rVV10", "program": "dft", "energy_above_hull_meV_per_atom": 0, "magnetic_order": "none"}, "notes_on_the_results": {"notes": ["The optical frequencies at Γ are without the shift of the longitudinal modes, which takes none above the highest.", "The zone's boundary is listed only where a wave doubles the cell. The softest mode there has 48% of its kinetic energy on Hf, 29% on Sn and 23% on S, and moves the atoms mostly along b.", "The displacements are rough, since they rest on long waves that slide layers, chains or molecules past one another."]}, "run_times": {"this_property": ["r²SCAN+rVV10 single point, 83 runs: from 11 s (20 atoms, 64 k-points) to 2.0 min (40 atoms, 32 k-points) on 16 vCPUs (AMD EPYC), summing to 59 min.", "r²SCAN DFPT permittivity and Born charges with their ground state (20 atoms, 60 k-points, further k-points of its own for the field's response): 2.6 min on 16 vCPUs (AMD EPYC).", "phonopy, phonon spectrum and thermal properties from given force constants (20 atoms): 3 s on 4 vCPUs (AMD EPYC).", "phonopy, phonon density of states from given force constants (20 atoms): 2 s on 4 vCPUs (AMD EPYC).", "phonopy, phonon dispersion from given force constants (20 atoms): 2 s on 4 vCPUs (AMD EPYC).", "Together these used 16 vCPU-hours."]}}